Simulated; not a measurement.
{"formula": "Rb5NbS4Cl2", "space_group": "Amm2", "property": "relaxed structure and formation energy", "method": {"name": "r²SCAN+rVV10", "program": "dft"}, "notes": ["A learned potential took the relaxation's first steps, and DFT finished it. No distortion of lower symmetry was looked for, except any that an order of spins or orbitals brings, so the crystal may be unstable against one.", "The hull is built from a list of measured and predicted phases of these elements, in the same method. Most of those were relaxed by a learned potential and then loosely by DFT, which in a few left the potential's cell as it was.", "In our tests the cohesive energies of 22 transition metals missed by 0.4 eV per atom on average, and a compound carries its elements' errors in proportion.", "A label such as Rb1 counts that element's sites, in the structure's order.", "The formation energy is relative to bcc Rb, bcc Nb, orthorhombic S₈ and Cl₂ molecules.", "Our list of phases has no other structure of this formula, so none was compared.", "The gap in r²SCAN+rVV10 is typically 20 to 30% too narrow, by our tests."], "values": {"formation_energy_eV_per_atom": -1.681, "energy_above_hull_meV_per_atom": 61, "cohesive_energy_eV_per_atom": 3.84, "band_gap_eV": 2.84, "gap_is_direct": true, "least_direct_gap_eV": 2.84, "density_g_per_cm3": 2.86, "volume_Å3_per_atom": 34.8, "magnetic_order": "none", "dimensions_of_bonding": 3, "is_polar": true, "nearest_neighbours_Å": {"Nb–S": 2.27, "Rb–S": 3.21, "Rb–Cl": 3.24}, "neighbours": {"Rb1": "2 S at 3.21 Å and 4 Cl (2 at 3.25 and 2 at 3.47 Å)", "Rb2": "4 S at 3.24 to 3.61 Å and 2 Cl at 3.24 and 3.29 Å", "Nb": "4 S (2 at 2.27 and 2 at 2.29 Å) [NbS₄ tetrahedron]", "S1": "1 Nb at 2.29 Å and 5 Rb (1 at 3.21, 2 at 3.46 and 2 at 3.61 Å)", "S2": "1 Nb at 2.27 Å and 4 Rb (2 at 3.24 and 2 at 3.35 Å)", "Cl": "6 Rb at 3.24 to 3.47 Å"}, "lowest_mixture_of_other_formulas": [{"formula": "Rb3NbS4", "space_group": "Pnma", "share_of_atoms": 0.667, "formation_energy_eV_per_atom": -1.472, "structure_is_from": "the Materials Project"}, {"formula": "RbCl", "space_group": "Pm-3m", "share_of_atoms": 0.333, "formation_energy_eV_per_atom": -2.282, "structure_is_from": "the Materials Project"}], "energy_above_that_mixture_meV_per_atom": 61}, "structure": {"cell": {"a": 9.87, "b": 10.962, "c": 7.719}, "sites": [["Rb", "2a", 0, 0, 0], ["Rb", "8f", 0.2581, 0.1918, 0.4778], ["Nb", "2b", 0.5, 0, 0.9585], ["S", "4c", 0.3097, 0, 0.1283], ["S", "4e", 0.5, 0.1652, 0.7802], ["Cl", "4d", 0, 0.2291, 0.7318]], "relaxed_in": "r²SCAN+rVV10", "before_relaxation": {"source": "a calculated one from the Alexandria database", "space_group": "Amm2", "cell": {"a": 9.812, "b": 11.711, "c": 7.901}, "sites": [["Rb", "2a", 0, 0, 0], ["Rb", "8f", 0.2604, 0.195, 0.4879], ["Nb", "2b", 0.5, 0, 0.9787], ["S", "4c", 0.3093, 0, 0.1486], ["S", "4e", 0.5, 0.1558, 0.8018], ["Cl", "4d", 0, 0.2205, 0.7442]]}}, "notes_on_the_results": {"notes": ["The RbCl in the mixture lies 5 meV per atom below its usual form, which is in space group Fm-3m (COD 9009736).", "No moments survive from a start with parallel spins.", "The band gap is direct, at the zone-boundary point k = (0.5, 1, 0). The valence bands are as high at the zone-boundary point k = (0, 1, 0), to within 0.01 eV. Here k is in the reciprocal axes of the conventional cell."], "on_the_method": {"known_error": "On compounds with a large volume per atom in our tests, it missed measured formation enthalpies by 0.06 eV per atom and volumes by 1.7% on average. Its competing phases and elements may have used any of our builds. Put on one zero, their energies agreed within 0.13 meV per atom in nine of ten, but about one magnetic run in fifty ended in another state."}}, "run_times": {"relaxation_and_ground_state": ["The learned potential PET-MAD, first guess at the structure, which DFT may not use (12 atoms): 9 s on 4 vCPUs (AMD EPYC).", "r²SCAN+rVV10 single point, 2 runs (12 atoms): 26 s (96 k-points) and 35 s (24 k-points, spin-polarised) on 4 vCPUs (Intel Xeon).", "r²SCAN+rVV10 relaxation (12 atoms, 24 k-points, 6 steps): 30 s on 4 vCPUs (Intel Xeon).", "r²SCAN+rVV10 single point with band energies (12 atoms, 32 k-points, bands at 55 k-points): 16 s on 16 vCPUs (Intel Xeon).", "r²SCAN+rVV10 single point with band energies (12 atoms, 32 k-points, bands at 16 k-points): 26 s on 4 vCPUs (Intel Xeon).", "Together these used 13 vCPU-minutes."]}}